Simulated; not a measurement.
{"material": "amorphous SiO₂/largely crystalline HfO₂ with an oxide layer of 75% Ti and 25% Eu", "family": "dipole layers between amorphous silica and largely crystalline hafnia", "design": {"dopant": "Eu", "codopant": "Ti", "share": 75}, "added_cations_1e14_per_cm2": {"Eu": 1.81, "Ti": 5.44}, "method": "Learned potentials made this structure. NEP89 quenched the two films, and PET-MAD relaxed them, and then, with every mass set to 25 u, melted the middle of the stack at 5000 K, held it at 3200 K for 4.5 ps, cooled it to 1400 K in 9 ps and then to 100 K, and relaxed it. r²SCAN in VASP at 420 eV (PAW, Γ point, dipole correction) then relaxed it for up to 12 steps, towards 0.12 eV/Å. Atoms tagged 0 stayed where the potentials put them, and those tagged 2 moved as one body. A threshold shift is the vacuum step of a blank, which is the same stack with a layer of HfO₂, less this stack's. The learned potential is poor for open 4f shells, so it melted Y in place of Eu, and only the DFT relaxation tells the two apart. There Eu is trivalent, with its 4f electrons held in the core, so their levels are left out of the gap. Our DFT code has no PAW file of Eu, Gd or Yb with 4f in the core, so VASP calculated these cells. The undoped ones are our DFT code's.", "check_against_measurements": "This method missed its check: for six elements, differences between mean shifts were 0.32 V off, where 0.25 was allowed and predicting no change gives 0.44. That supports a large change's direction, and not its size. The other quantities are unchecked. No measured shift was compared for Eu. Measured with Ti alone, in other stacks: about +0.25 V for 1 nm of its oxide (Maeng et al., Applied Physics Letters 96, 082905, 2010).", "limits": "There is no silicon channel, gate metal or fixed charge, and the layer was put at the interface by hand. The potentials have no explicit long-range electrostatics. PET-MAD's energies favour large dipoles more than r²SCAN's do, so it probably exaggerates differences between layers. The slab's free faces can set its gap. The melt's height is fixed by an assumed volume for each oxide, which the added thickness mostly repeats.", "note": "This is one small glass. Its step scatters from glass to glass by 0.6 to 1.2 V, depending on the layer, so only the mean of many is a prediction. A state's shares are of its weight inside VASP's PAW spheres, and another division would give other shares.", "zero_of_the_shifts": "The blank only adds HfO₂ to HfO₂, which should shift nothing, yet its vacuum step lies 0.26 ± 0.05 V from that of the stack with no layer, for an unknown cause. So the zero of these shifts is unsure by about that much, and those from the blank were mostly more negative than the measured ones. This layer's mean shift is negative from the blank and positive from the stack with no layer, so the calculation doesn't show which way it moves a threshold.", "threshold_shift_of_all_cells_V": {"mean": -0.197, "standard_error": 0.057, "cells": 125, "mean_from_the_stack_with_no_layer": 0.061}, "r2SCAN": {"vacuum_step_hafnia_less_silica_eV": -1.321, "slab_gap_eV": 3.056, "highest_filled_state_shares": {"O": 0.92, "Si": 0.0, "Hf": 0.04, "Ti": 0.02, "Eu": 0.02}, "lowest_empty_state_shares": {"O": 0.09, "Si": 0.0, "Hf": 0.05, "Ti": 0.86, "Eu": 0.0}, "threshold_shift_V": -0.249, "largest_force_left_eV_per_angstrom": 0.241, "dopants": {"Eu": {"effective_coordination_number": 5.2, "oxygen_bond_angstrom": 2.327, "share_of_its_oxygens_on_Si": 0.25, "share_of_its_oxygens_on_Hf": 0.83}, "Ti": {"effective_coordination_number": 4.38, "oxygen_bond_angstrom": 1.875, "share_of_its_oxygens_on_Si": 0.29, "share_of_its_oxygens_on_Hf": 0.62}}, "Si_O_Si_bridges": 42, "oxygens_on_one_Si": 12, "O_O_bonds": 0}, "structure_from_the_learned_potentials": {"cell_angstrom": [10.5, 10.5, 29.0], "elements": "O Si Si O O Si Si O O Si O O O O O O Si Si O O O O O Si O O O O O Si O O Si Si Si O O O O O Si O Si O O Si O Si O O O O O O Si Si Si O Si O Si O O O O O Si Si Si O O O O O O O Hf O O Hf Hf O Hf O Hf O O Hf O O O Hf O O Hf O Hf O O Hf O O O O Hf O O O Hf Hf O O O Hf O Hf O Hf O O O Hf O Hf O Hf O O O Hf O O Hf O O Hf O Hf O O O Hf O O O Ti O Ti O O Ti O Eu Ti O O O Eu O O O O Ti O O Ti O", "tags": "01110110100100100000110011110000010110001101001101000110001101001101100012212112121121211212222111121122221221122221211121122112121112212211212211111111111111111111111", "positions_angstrom": [[3.617, 1.126, 7.441], [2.45, 2.954, 11.329], [6.508, 1.902, 14.475], [8.004, 0.97, 10.384], [2.63, 7.328, 5.614], [7.3, 8.126, 11.681], [4.593, 4.031, 13.089], [6.095, 4.151, 5.852], [3.907, 9.051, 10.403], [1.507, 3.139, 6.237], [9.418, 0.23, 6.068], [1.801, 7.667, 10.207], [2.141, 4.634, 5.998], [0.182, 6.115, 6.06], [6.32, 3.19, 10.262], [10.441, 2.784, 5.905], [6.279, 2.517, 6.042], [1.749, 6.162, 6.39], [7.219, 9.412, 6.92], [8.988, 1.961, 7.991], [9.557, 0.645, 12.45], [3.691, 7.548, 15.077], [2.459, 2.173, 5.341], [8.832, 9.543, 7.021], [8.063, 4.156, 12.39], [2.32, 7.289, 12.668], [8.382, 7.956, 10.492], [1.368, 10.124, 11.772], [9.32, 8.074, 6.625], [2.61, 7.685, 8.71], [4.846, 8.746, 6.381], [6.202, 2.205, 7.641], [6.778, 5.261, 6.842], [7.994, 0.608, 11.992], [9.443, 6.507, 6.996], [0.04, 1.155, 10.041], [3.721, 4.942, 14.063], [1.699, 2.822, 7.832], [9.465, 6.393, 8.628], [7.808, 2.2, 5.59], [7.675, 7.88, 14.571], [5.822, 7.541, 11.302], [3.26, 8.761, 6.158], [1.055, 2.573, 16.356], [5.09, 1.649, 5.325], [9.194, 1.832, 6.366], [2.773, 1.981, 10.038], [0.425, 0.911, 11.602], [9.324, 9.931, 8.52], [7.565, 5.562, 10.378], [3.969, 6.852, 9.024], [2.619, 8.9, 7.636], [6.53, 4.688, 8.342], [10.02, 6.004, 11.155], [6.908, 4.375, 11.267], [3.077, 2.262, 8.468], [6.088, 8.315, 7.287], [6.265, 6.781, 6.797], [8.878, 6.455, 10.109], [5.567, 4.836, 12.076], [3.602, 1.123, 5.81], [5.584, 3.268, 14.211], [8.343, 5.433, 6.497], [1.749, 6.509, 7.998], [7.176, 1.53, 13.045], [7.258, 9.67, 12.115], [5.746, 3.326, 8.719], [9.175, 0.897, 9.228], [4.916, 7.862, 9.986], [5.972, 8.356, 8.92], [3.092, 10.142, 5.308], [4.138, 3.494, 8.568], [0.162, 5.796, 15.919], [0.193, 7.78, 21.669], [0.242, 9.531, 23.624], [9.406, 6.144, 19.27], [1.608, 9.529, 22.149], [3.656, 1.032, 18.625], [3.736, 9.909, 16.495], [6.857, 2.522, 22.167], [2.566, 5.876, 18.417], [5.445, 0.777, 21.679], [5.405, 0.547, 19.61], [1.208, 2.444, 19.871], [9.448, 4.274, 23.259], [9.527, 3.729, 14.697], [8.3, 9.527, 23.689], [10.222, 4.292, 19.601], [9.562, 9.526, 19.785], [7.968, 4.272, 21.881], [6.309, 2.492, 19.899], [6.856, 6.024, 22.167], [3.043, 9.527, 23.683], [8.302, 6.027, 23.689], [1.607, 2.528, 22.146], [6.688, 9.547, 20.052], [5.894, 7.716, 19.418], [2.096, 4.536, 11.046], [9.804, 8.028, 17.566], [6.86, 9.524, 22.163], [4.354, 9.186, 19.189], [1.928, 7.897, 18.181], [5.486, 2.523, 23.64], [5.441, 4.272, 21.681], [1.606, 6.029, 22.149], [2.723, 7.78, 21.865], [3.551, 3.978, 18.764], [7.971, 7.774, 21.876], [9.447, 7.776, 23.259], [5.43, 4.395, 19.482], [6.662, 5.927, 20.105], [5.442, 7.768, 21.68], [8.301, 2.522, 23.692], [9.449, 0.776, 23.258], [5.487, 6.021, 23.64], [1.846, 6.7, 14.823], [0.191, 4.278, 21.668], [2.205, 2.484, 18.004], [6.182, 0.936, 17.774], [3.766, 9.508, 13.177], [0.244, 2.529, 23.625], [9.181, 5.274, 13.621], [9.072, 2.629, 19.57], [4.19, 4.277, 23.261], [5.486, 9.525, 23.63], [7.734, 2.422, 17.768], [6.997, 7.341, 17.815], [2.725, 0.777, 21.863], [1.636, 9.521, 20.051], [4.19, 7.776, 23.261], [1.056, 4.35, 18.115], [8.988, 4.208, 17.475], [10.229, 0.83, 19.425], [2.721, 4.281, 21.865], [0.243, 6.027, 23.625], [0.138, 7.908, 19.49], [0.196, 0.782, 21.667], [4.191, 0.776, 23.26], [1.236, 0.395, 17.944], [9.111, 0.939, 17.675], [7.974, 0.775, 21.872], [8.664, 6.442, 17.321], [3.044, 2.528, 23.676], [3.044, 6.03, 23.68], [0.637, 5.694, 13.311], [4.465, 9.044, 14.802], [3.76, 2.91, 12.277], [2.705, 8.93, 11.83], [7.398, 2.27, 15.759], [3.781, 2.528, 16.475], [10.449, 4.005, 16.243], [6.153, 8.32, 14.72], [4.612, 4.515, 16.051], [1.342, 6.138, 11.515], [7.904, 7.307, 12.989], [2.793, 5.62, 16.469], [1.067, 8.403, 15.207], [10.242, 9.712, 16.238], [1.344, 6.051, 20.06], [8.093, 6.383, 15.22], [8.65, 9.033, 15.032], [5.46, 0.718, 14.97], [4.664, 0.951, 16.652], [1.193, 2.255, 12.089], [6.234, 4.092, 17.692], [2.652, 9.603, 18.517], [4.429, 6.329, 18.981]]}, "structure_after_r2SCAN": {"cell_angstrom": [10.5, 10.5, 29.0], "elements": "O Si Si O O Si Si O O Si O O O O O O Si Si O O O O O Si O O O O O Si O O Si Si Si O O O O O Si O Si O O Si O Si O O O O O O Si Si Si O Si O Si O O O O O Si Si Si O O O O O O O Hf O O Hf Hf O Hf O Hf O O Hf O O O Hf O O Hf O Hf O O Hf O O O O Hf O O O Hf Hf O O O Hf O Hf O Hf O O O Hf O Hf O Hf O O O Hf O O Hf O O Hf O Hf O O O Hf O O O Ti O Ti O O Ti O Eu Ti O O O Eu O O O O Ti O O Ti O", "tags": "01110110100100100000110011110000010110001101001101000110001101001101100012212112121121211212222111121122221221122221211121122112121112212211212211111111111111111111111", "positions_angstrom": [[3.617, 1.126, 7.441], [2.484, 2.799, 11.301], [6.484, 1.785, 14.34], [7.982, 0.929, 10.327], [2.63, 7.328, 5.614], [7.284, 8.059, 11.637], [4.604, 3.889, 13.012], [6.095, 4.151, 5.852], [3.874, 9.031, 10.418], [1.507, 3.139, 6.237], [9.418, 0.23, 6.068], [1.793, 7.631, 10.195], [2.141, 4.634, 5.998], [0.182, 6.115, 6.06], [6.33, 3.151, 10.242], [10.441, 2.784, 5.905], [6.279, 2.517, 6.042], [1.749, 6.162, 6.39], [7.219, 9.412, 6.92], [8.988, 1.961, 7.991], [9.507, 0.59, 12.436], [3.839, 6.953, 15.174], [2.459, 2.173, 5.341], [8.832, 9.543, 7.021], [8.085, 4.052, 12.35], [2.344, 7.047, 12.578], [8.372, 7.917, 10.453], [1.29, 9.996, 11.811], [9.32, 8.074, 6.625], [2.61, 7.685, 8.71], [4.846, 8.746, 6.381], [6.202, 2.205, 7.641], [6.778, 5.261, 6.842], [7.956, 0.545, 11.914], [9.443, 6.507, 6.996], [0.032, 1.13, 10.061], [3.623, 4.748, 13.921], [1.699, 2.822, 7.832], [9.465, 6.393, 8.628], [7.808, 2.2, 5.59], [7.61, 7.565, 14.467], [5.796, 7.494, 11.274], [3.26, 8.761, 6.158], [1.012, 2.064, 16.203], [5.09, 1.649, 5.325], [9.194, 1.832, 6.366], [2.784, 1.852, 9.999], [0.398, 0.823, 11.615], [9.324, 9.931, 8.52], [7.574, 5.514, 10.378], [3.969, 6.852, 9.024], [2.619, 8.9, 7.636], [6.53, 4.688, 8.342], [10.03, 5.946, 11.129], [6.926, 4.317, 11.255], [3.077, 2.262, 8.468], [6.088, 8.315, 7.287], [6.265, 6.781, 6.797], [8.878, 6.416, 10.105], [5.579, 4.767, 12.066], [3.602, 1.123, 5.81], [5.602, 3.198, 14.179], [8.343, 5.433, 6.497], [1.749, 6.509, 7.998], [7.081, 1.504, 12.868], [7.249, 9.599, 12.08], [5.746, 3.326, 8.719], [9.178, 0.891, 9.216], [4.905, 7.862, 9.975], [5.972, 8.356, 8.92], [3.092, 10.142, 5.308], [4.138, 3.494, 8.568], [-0.057, 5.428, 15.602], [0.101, 7.29, 21.42], [0.15, 9.041, 23.374], [9.394, 5.702, 19.018], [1.516, 9.039, 21.899], [3.63, 0.605, 18.457], [3.668, 9.602, 16.289], [6.765, 2.033, 21.918], [2.522, 5.414, 18.23], [5.353, 0.288, 21.429], [5.391, 0.069, 19.355], [1.136, 2.006, 19.664], [9.356, 3.784, 23.01], [9.642, 3.28, 14.439], [8.208, 9.037, 23.44], [10.182, 3.838, 19.37], [9.55, 9.08, 19.551], [7.876, 3.782, 21.631], [6.264, 2.009, 19.701], [6.765, 5.534, 21.918], [2.951, 9.038, 23.434], [8.21, 5.537, 23.44], [1.516, 2.038, 21.897], [6.631, 9.046, 19.8], [5.881, 7.223, 19.094], [2.136, 4.361, 10.935], [9.865, 7.612, 17.341], [6.768, 9.035, 21.913], [4.363, 8.708, 18.867], [1.944, 7.429, 17.97], [5.395, 2.033, 23.39], [5.349, 3.782, 21.431], [1.514, 5.54, 21.899], [2.631, 7.29, 21.615], [3.453, 3.566, 18.752], [7.879, 7.285, 21.626], [9.355, 7.286, 23.009], [5.377, 3.885, 19.268], [6.536, 5.458, 19.866], [5.35, 7.278, 21.431], [8.209, 2.033, 23.443], [9.357, 0.286, 23.008], [5.395, 5.531, 23.39], [1.901, 6.278, 14.656], [0.099, 3.788, 21.418], [2.2, 2.059, 17.837], [6.14, 0.562, 17.525], [3.672, 9.174, 13.218], [0.152, 2.039, 23.375], [9.29, 4.984, 13.627], [9.013, 2.207, 19.355], [4.098, 3.787, 23.012], [5.394, 9.035, 23.381], [7.72, 2.003, 17.568], [7.043, 6.886, 17.565], [2.633, 0.287, 21.613], [1.614, 9.017, 19.833], [4.098, 7.286, 23.012], [1.022, 3.905, 17.896], [9.001, 3.77, 17.241], [10.176, 0.396, 19.21], [2.629, 3.791, 21.616], [0.151, 5.537, 23.376], [0.115, 7.473, 19.257], [0.104, 0.293, 21.418], [4.099, 0.286, 23.01], [1.221, -0.019, 17.794], [9.081, 0.508, 17.487], [7.882, 0.285, 21.623], [8.758, 6.029, 17.067], [2.952, 2.038, 23.426], [2.952, 5.54, 23.431], [0.732, 5.341, 13.164], [4.356, 8.589, 14.788], [3.836, 2.738, 12.188], [2.618, 8.768, 11.781], [7.492, 1.97, 15.57], [3.786, 2.323, 16.413], [10.469, 3.542, 16.035], [6.126, 8.122, 14.665], [4.69, 4.604, 15.95], [1.361, 5.955, 11.415], [7.854, 7.156, 12.881], [2.523, 5.087, 16.285], [1.222, 8.019, 15.029], [10.332, 9.412, 16.005], [1.3, 5.586, 19.832], [7.942, 6.016, 15.044], [8.664, 8.637, 14.944], [5.408, 0.619, 14.773], [4.606, 0.707, 16.424], [1.248, 2.118, 12.11], [6.228, 3.597, 17.518], [2.639, 9.156, 18.296], [4.5, 5.819, 18.344]]}, "run_times": ["melt and quench of 2 cells with the learned potential PET-MAD, 64 runs (167 atoms): 2,162 to 5,588 s each on 4 vCPUs (AMD EPYC, Intel Xeon).", "r²SCAN relaxation in VASP, 128 runs (167 atoms): 905 to 18,581 s each on 16 vCPUs (AMD EPYC, Intel Xeon).", "HSE06 single point in VASP, 4 runs (167 atoms): 1,545 to 2,309 s each on 16 vCPUs (AMD EPYC)."]}